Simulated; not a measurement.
{"formula": "Ru2Si", "space_group": "Pnma", "property": "dilute substitutional solute", "of": {"solute": "Co"}, "method": {"name": "r²SCAN supercell, relaxed in a fixed cell and corrected for its strain", "program": "dft", "known_error": "In pure non-magnetic metals, plain r²SCAN missed 22 measured heats of solution by 0.13 eV on average and up to 0.5, 32 changes of volume by 0.6 Å³ and up to 3.8, with transition metals' the worst, and 18 bindings with a vacancy by 0.07 eV and up to 0.2, and all three heats at saturation were 0.3 to 0.7 eV too high; no compound was checked."}, "notes": ["One atom of Co took the place of one of Ru or Si in a supercell of 72 atoms that repeats every 9.9 Å, and the atoms were relaxed in the fixed cell. Each of three unlike sites was calculated.", "An element's sites are numbered in the order in which the structure lists them."], "values": {"replaces": "Ru", "site": ["Ru", "4c", 0.1671, 0.25, 0.5651], "heat_of_solution_from_its_element_eV": 0.36, "chemical_potential_of_the_replaced_atom_for_that_heat_from_its_element_eV": 0.0, "heat_of_solution_at_saturation_eV": 0.36, "change_of_volume_Å3_per_solute_atom": -2.9, "solute_moment_μB": 0.8}, "structure": {"cell": {"a": 5.262, "b": 4.004, "c": 7.395}, "sites": [["Ru", "4c", 0.0142, 0.25, 0.2124], ["Ru", "4c", 0.1671, 0.25, 0.5651], ["Si", "4c", 0.2001, 0.25, 0.9022]], "relaxed_in": "r²SCAN", "starting_structure": "a calculated one from the Materials Project"}, "ground_state": {"method": "r²SCAN", "program": "dft", "energy_above_hull_meV_per_atom": 39, "magnetic_order": "none"}, "notes_on_the_results": {"notes": ["Its heat of solution on Ru2 is 0.36 eV, counted from ferromagnetic fcc Co (space group Fm-3m, lower in r²SCAN than its usual form). By these energies the host lies above a mixture of other phases, and so can't grow in equilibrium. The conditions that those would set stand in for its growth, with a chemical potential, counted from the element at 0 K, of 0.00 eV for Ru. The heat would be 0.42 eV on Ru1 and 0.81 eV on Si. None of the compounds of Co that were calculated would form first in that growth, so the heat at saturation is the same. The higher the heat at saturation, the less dissolves. The host lies 39 meV per atom above its competing phases of other formulas, and is taken as level with them for the chemical potentials, which is a convention: setting them by the host and some of those phases could move a heat by many times that much. r²SCAN puts the magnetic metal Co too low in energy beside many of its compounds, so a heat that is counted from it may be some tenths of an eV too high, above all where the solute loses its moment.", "With the Co on Ru2, relaxing moves the nearest atoms: 5 Si by between 0.07 Å inwards and 0.06 Å outwards; 8 Ru by 0.03 Å inwards on average. The Co ends 0.04 Å off the site, and as nearest neighbours has 5 Si at 2.38 to 2.91 Å and 8 Ru at 2.70 to 2.81 Å. By the cell's stress and the host's bulk modulus, each atom of Co would shrink the crystal by 2.9 Å³, or 23% of a mean atom's volume. The Co has a moment of 0.85 μB. A real solute's may fluctuate or be screened, which this calculation can't show, and its size and heat depend on it. The cell has a net moment of 0.71 μB, along the solute's.", "On Ru1 the Co would change the volume by −2.6 Å³, has a moment of 1.23 μB, and has 5 Si at 2.45 to 2.87 Å and 8 Ru at 2.64 to 2.80 Å. On Si it would change the volume by −0.3 Å³, has a moment of 1.87 μB, and has 10 Ru at 2.45 to 2.81 Å.", "No site between the atoms was calculated. Each cell was relaxed again after the Co had been pushed 0.3 Å off its place, so that no symmetry could hold it. That gained no more than 0.02 eV. A lower form may still have been missed. Zero-point motion and the entropy of vibrations are left out."]}, "run_times": {"this_property": ["Choice of a supercell: 2 s on 16 vCPUs (AMD EPYC).", "r²SCAN single point (12 atoms, 1,080 k-points): 53 s on 16 vCPUs (AMD EPYC).", "r²SCAN single point, 8 runs: from 41 s (12 atoms, 1,080 k-points) to 14 min (72 atoms, 180 k-points, spin-polarised) on 16 vCPUs (AMD EPYC), summing to 47 min.", "r²SCAN relaxation in a fixed cell, 12 runs (72 atoms, 18 k-points): from 63 s (4 steps) to 4.2 min (spin-polarised, 6 steps) on 16 vCPUs (AMD EPYC), summing to 28 min.", "Together these used 20 vCPU-hours.", "Its runs, timed or not, include those on the perfect crystal, but not any shared ones behind its elements' energies and its competing phases."]}}